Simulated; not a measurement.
{"series": "The ions of MMe(OH)3, in the gas", "what_changes": "the central atom, M", "about": "These values are gathered from the members' own records, and the series may have further members that aren't given here. A pair of members is compared in the methods that have both. The methods disagree on it if two put it in opposite orders, each by more than any stated margin, and it's otherwise too close to tell if one is within that margin. Signs are counted likewise. A percentage is null where the mean size is within the margin. Agreement between methods doesn't show that they're right.", "quantities": [{"quantity": "the vertical ionisation energy, in eV", "methods_and_checks": ["Single points in PySCF, in a triple-zeta basis with diffuse functions (quadruple zeta for CCSD(T)), on ωB97X-D3(BJ) structures, with a shared spin–orbit shift and, unless the value is vertical, zero-point energy. A member may never have been made. The check that follows covers only the members that are marked as within it. On 58 measured vertical ionisation energies of main-group molecules (all closed-shell, and mostly halides, hydrides and organics), ωB97M-V is off by a mean of 0.14 eV (1.3%), which passes the limit of 3% that was set beforehand, as do its trends."], "members": [{"member": "SiMe(OH)3", "ωB97M-V": 11.19, "PBE0-D3(BJ)": 10.85, "r²SCAN-D4": 10.52, "B2GP-PLYP-D3(BJ)": 11.25, "CCSD(T)": 11.45}, {"member": "GeMe(OH)3", "ωB97M-V": 11.0, "PBE0-D3(BJ)": 10.6, "r²SCAN-D4": 10.22, "B2GP-PLYP-D3(BJ)": 10.94, "CCSD(T)": 11.17}, {"member": "SnMe(OH)3", "ωB97M-V": 10.82, "PBE0-D3(BJ)": 10.35, "r²SCAN-D4": 9.95, "B2GP-PLYP-D3(BJ)": 10.71, "CCSD(T)": 10.91}], "agreement": {"margin": 0.05, "all methods": {"on_each_member's_sign": {"agree": 3, "disagree": 0}, "on_each_pair's_order": {"agree": 3, "disagree": 0}}, "PBE0-D3(BJ) against ωB97M-V": {"on_each_member's_sign": {"agree": 3, "disagree": 0}, "on_each_pair's_order": {"agree": 3, "disagree": 0}, "mean_difference": -0.403, "mean_absolute_difference_as_percent_of_the_mean_size": 3.7, "mean_absolute_difference_in_changes_between_members_as_percent_of_their_mean_size": 35.1}, "r²SCAN-D4 against ωB97M-V": {"on_each_member's_sign": {"agree": 3, "disagree": 0}, "on_each_pair's_order": {"agree": 3, "disagree": 0}, "mean_difference": -0.773, "mean_absolute_difference_as_percent_of_the_mean_size": 7.0, "mean_absolute_difference_in_changes_between_members_as_percent_of_their_mean_size": 54.1}, "B2GP-PLYP-D3(BJ) against ωB97M-V": {"on_each_member's_sign": {"agree": 3, "disagree": 0}, "on_each_pair's_order": {"agree": 3, "disagree": 0}, "mean_difference": -0.0367, "mean_absolute_difference_as_percent_of_the_mean_size": 0.7, "mean_absolute_difference_in_changes_between_members_as_percent_of_their_mean_size": 45.9}, "CCSD(T) against ωB97M-V": {"on_each_member's_sign": {"agree": 3, "disagree": 0}, "on_each_pair's_order": {"agree": 3, "disagree": 0}, "mean_difference": 0.173, "mean_absolute_difference_as_percent_of_the_mean_size": 1.6, "mean_absolute_difference_in_changes_between_members_as_percent_of_their_mean_size": 45.9}}}, {"quantity": "the adiabatic ionisation energy, in eV", "methods_and_checks": ["Single points in PySCF, in a triple-zeta basis with diffuse functions (quadruple zeta for CCSD(T)), on ωB97X-D3(BJ) structures, with a shared spin–orbit shift and, unless the value is vertical, zero-point energy. A member may never have been made. Each ion has the lowest form that any start reached. Other isomers weren't searched for, and may lie lower. The check that follows covers only the members that are marked as within it. On 34 measured adiabatic ionisation energies of main-group molecules (mostly small hydrides, halides and alkyls, and none of Ga, In, Sn or Zn), ωB97M-V is off by a mean of 0.16 eV (1.6%), which passes the limit of 3% that was set beforehand, as do its trends."], "members": [{"member": "SiMe(OH)3", "ωB97M-V": 9.93, "PBE0-D3(BJ)": 9.79, "r²SCAN-D4": 9.63, "B2GP-PLYP-D3(BJ)": 9.89, "CCSD(T)": 10.0}, {"member": "GeMe(OH)3", "ωB97M-V": 10.18, "PBE0-D3(BJ)": 10.02, "r²SCAN-D4": 9.84, "B2GP-PLYP-D3(BJ)": 10.15, "CCSD(T)": 10.26}, {"member": "SnMe(OH)3", "ωB97M-V": 9.98, "PBE0-D3(BJ)": 9.8, "r²SCAN-D4": 9.62, "B2GP-PLYP-D3(BJ)": 9.94, "CCSD(T)": 10.04}], "agreement": {"margin": 0.05, "all methods": {"on_each_member's_sign": {"agree": 3, "disagree": 0}, "on_each_pair's_order": {"agree": 2, "disagree": 0, "too_close_to_tell": 1}}, "PBE0-D3(BJ) against ωB97M-V": {"on_each_member's_sign": {"agree": 3, "disagree": 0}, "on_each_pair's_order": {"agree": 2, "disagree": 0, "too_close_to_tell": 1}, "mean_difference": -0.16, "mean_absolute_difference_as_percent_of_the_mean_size": 1.6, "mean_absolute_difference_in_changes_between_members_as_percent_of_their_mean_size": 16.0}, "r²SCAN-D4 against ωB97M-V": {"on_each_member's_sign": {"agree": 3, "disagree": 0}, "on_each_pair's_order": {"agree": 2, "disagree": 0, "too_close_to_tell": 1}, "mean_difference": -0.333, "mean_absolute_difference_as_percent_of_the_mean_size": 3.3, "mean_absolute_difference_in_changes_between_members_as_percent_of_their_mean_size": 24.0}, "B2GP-PLYP-D3(BJ) against ωB97M-V": {"on_each_member's_sign": {"agree": 3, "disagree": 0}, "on_each_pair's_order": {"agree": 2, "disagree": 0, "too_close_to_tell": 1}, "mean_difference": -0.0367, "mean_absolute_difference_as_percent_of_the_mean_size": 0.4, "mean_absolute_difference_in_changes_between_members_as_percent_of_their_mean_size": 4.0}, "CCSD(T) against ωB97M-V": {"on_each_member's_sign": {"agree": 3, "disagree": 0}, "on_each_pair's_order": {"agree": 2, "disagree": 0, "too_close_to_tell": 1}, "mean_difference": 0.07, "mean_absolute_difference_as_percent_of_the_mean_size": 0.7, "mean_absolute_difference_in_changes_between_members_as_percent_of_their_mean_size": 8.0}}}, {"quantity": "the peak of the total cross section for ionisation by electrons, in Å²", "methods_and_checks": ["The binary-encounter-Bethe (BEB) model, on PySCF's Hartree–Fock orbitals with its threshold moved to DFT's ionisation energy, or on G₀W₀'s levels from ωB97X-D3(BJ). Both have core potentials beyond Ne. On 13 measured peak cross sections of main-group molecules (etchants, CO2 and halides of Si, Ga, Ge and Sn), BEB on Hartree–Fock's levels is off by a mean of 1.54 Å² (20.6%), and it misses the limits that were set beforehand (20% in values, 50% in their differences, and 85% of those with the right sign). On those 13, BEB on G₀W₀'s levels is off by 22.7%, and misses the limits too. On 7 more (alcohols, oxides of nitrogen and C2H2), which are too few to judge, the two are off by 12.5% and 20.6%, or 16.1% and 19.5% with a rough value for SiMe4."], "members": [{"member": "SiMe(OH)3", "BEB on Hartree–Fock's levels": 10.3, "BEB on G₀W₀'s levels": 11.7}, {"member": "GeMe(OH)3", "BEB on Hartree–Fock's levels": 10.6, "BEB on G₀W₀'s levels": 12.0}, {"member": "SnMe(OH)3", "BEB on Hartree–Fock's levels": 11.1, "BEB on G₀W₀'s levels": 12.6}], "agreement": {"BEB on G₀W₀'s levels against BEB on Hartree–Fock's levels": {"on_each_member's_sign": {"agree": 3, "disagree": 0}, "on_each_pair's_order": {"agree": 3, "disagree": 0}, "mean_difference": 1.43, "mean_absolute_difference_as_percent_of_the_mean_size": 13.4, "mean_absolute_difference_in_changes_between_members_as_percent_of_their_mean_size": 12.5}}}, {"quantity": "the mean static electronic polarisability, in Å³", "methods_and_checks": ["ωB97M-V without its VV10 term, in PySCF, with all electrons in x2c-TZVPPall and diffuse functions. The polarisability is the electronic part alone, from the dipole in small static fields. The check that follows covers only the members that are marked as within it. On 16 measured polarisabilities (of hydrides, halides, three metallocenes and OsO4), ωB97M-V is off by a mean of 0.31 Å³ (3.6%), which passes the limit of 6% that was set beforehand, as do its trends."], "members": [{"member": "SiMe(OH)3", "ωB97M-V": 7.27}, {"member": "GeMe(OH)3", "ωB97M-V": 8.07}, {"member": "SnMe(OH)3", "ωB97M-V": 9.29}]}]}